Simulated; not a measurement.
{"formula": "TiPdAl", "space_group": "P6_3/mmc", "property": "surface energy and work function", "of": {"face": "(0 0 0 1)", "terminations": ["PdAl, with Ti at 1.38 Å beneath it as cut", "Ti, with PdAl at 1.33 Å beneath it as cut"]}, "method": {"name": "r²SCAN on a slab", "program": "dft", "known_error": "In our r²SCAN tests on four faces of Fe and Ni, work functions were 0.25 to 1.0 eV too low, and Fe's mean surface energy matched measurement; other magnets' are untested."}, "notes": ["The slab was started in the crystal's magnetic order, and no other was tried at the face.", "The surface stress is rough: in our test on one face of a metal, it went from 0.8 to 1.9 N/m with the mesh and the thickness.", "The moments are sizes, for each element's outermost atoms, however deep those lie. Each is within a sphere whose radius is about 0.4 of its atom's shortest bond, so a change in that bond at the face changes the value by that alone.", "The cut breaks 17.7 Ti–Al (2.90 to 2.91 Å), 17.7 Ti–Pd (2.90 to 2.91 Å), 11.8 Pd–Al (2.71 Å) and 5.9 Ti–Ti (2.77 Å) bonds per nm², for the two new faces together.", "The slab's two sides differ, so its energy and stress are their means, and any pair of numbers is in the order of the terminations.", "The slab is bare and stoichiometric. A learned potential (PET-OMat) chose its cut and starting positions, from which r²SCAN relaxed it, with its middle held. A reconstruction may have been missed, and no other thickness was tried."], "caution": "The crystal's structure or ground state is in some doubt; see the notes after the results.", "structure": {"cell": {"a": 4.425, "c": 5.429}, "sites": [["Ti", "2a", 0, 0, 0], ["Pd", "2c", "1/3", "2/3", 0.25], ["Al", "2d", "1/3", "2/3", 0.75]], "relaxed_in": "r²SCAN", "starting_structure": "a calculated one, made by putting other elements into a structure from the Materials Project or the Crystallography Open Database and relaxing it with the learned potential PET-OMat", "slab": {"atoms": 48, "thickness_A": 10.9, "surface_cell": {"a": 4.42, "b": 15.33, "gamma": 90.0}}}, "values": {"mean_surface_energy_J_per_m2": 1.65, "work_function_eV": [4.61, 3.07], "mean_tensile_surface_stress_averaged_over_directions_N_per_m": 1.3, "outer_atoms_move_out_from_slab_middle_A": [{"Pd": -0.24, "Al": 0.05}, {"Ti": -0.18}], "moment_within_spheres_of_topmost_atoms_μB": [{"Ti": 0.52}, {"Ti": 0.89}], "their_moment_within_spheres_in_the_crystal_μB": [{"Ti": 0.45}, {"Ti": 0.45}]}, "ground_state": {"method": "r²SCAN", "program": "dft", "energy_above_hull_meV_per_atom": 0, "magnetic_order": "antiferromagnetic"}, "notes_on_the_results": {"notes": ["Another cut of this face gives 1.58 J/m², as the mean of its two sides.", "The remaining notes are on the crystal's structure and ground state.", "DFT often gives a metal weak moments that the real one lacks, so this one's may not be real.", "In its magnetic order, a distortion shifts atoms by up to 0.03 Å, which is averaged out in the structure that is given."]}, "run_times": {"this_property": ["The learned potential PET-OMat, first guess at the structure, which DFT may not use (24 atoms): 11 s on 4 vCPUs (Intel Xeon).", "The learned potential PET-OMat, screening and relaxations of candidate slabs, 5 runs: from 36 s (at most 96 atoms, 1 face) to 2.2 min (at most 96 atoms, 7 faces) on 16 vCPUs, summing to 6.9 min.", "r²SCAN relaxation in a fixed cell, 6 runs (spin-polarised, cell with vacuum): from 96 s (48 atoms, 36 k-points, 5 steps) to 13 min (96 atoms, 12 k-points, 6 steps) on 16 vCPUs, summing to 37 min.", "r²SCAN single point, 9 runs (spin-polarised): from 83 s (48 atoms, 52 k-points, cell with vacuum) to 17 min (96 atoms, 30 k-points, cell with vacuum) on 16 vCPUs, summing to 53 min.", "Together these used 26 vCPU-hours.", "These runs were for 6 cuts of its faces together."]}}